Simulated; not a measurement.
{"formula": "Rb3NpSn2Te6", "space_group": "C2/m", "property": "altermagnetism and spin splitting", "method": {"name": "r²SCAN+rVV10", "program": "dft", "known_error": "Its classing of a given order agreed with a second analysis for all 137 antiferromagnets in our tests, so it is as sure as the calculated order and structure."}, "notes": ["These values belong to the calculated collinear order, which may well not be the real one, and another order would have others.", "The values leave out spin–orbit coupling.", "The remaining notes are on the crystal's structure and ground state.", "A partly filled 5f shell has several states in r²SCAN, and a calculation can end in one that is up to 0.1 eV per atom above the lowest, with another gap and another ranking of the magnetic orders. In our tests, r²SCAN's volumes for metals with moments on uranium, plutonium or americium ran from 6% too small to 15% too large.", "The moments on neptunium are the spins alone, without the orbital moment, which opposes the spin and is usually as large or larger. The real moments on neptunium, and their order, may be quite different, and in many such metals they vanish.", "r²SCAN+rVV10 can give a metal moments that are too large, or that the real one lacks, and can choose the wrong order."], "caution": "The crystal's structure or ground state is in some doubt; see the notes after the results.", "values": {"is_altermagnet": false, "largest_spin_moment_within_a_sphere_μB": 3.32}, "structure": {"cell": {"a": 7.891, "b": 13.677, "c": 8.757, "beta": 107.48}, "sites": [["Rb", "2a", 0, 0, 0], ["Rb", "4g", 0, 0.3295, 0], ["Np", "2d", 0, 0.5, 0.5], ["Sn", "4h", 0, 0.166, 0.5], ["Te", "4i", 0.2406, 0, 0.6993], ["Te", "8j", 0.2287, 0.337, 0.6979]], "relaxed_in": "r²SCAN+rVV10", "starting_structure": "a calculated one from the Alexandria database"}, "ground_state": {"method": "r²SCAN+rVV10", "program": "dft", "energy_above_hull_meV_per_atom": 51, "magnetic_order": "antiferromagnetic"}, "notes_on_the_results": {"notes": ["In the calculated order, spins are opposed in 2/3 of the Np–Np pairs at 7.89 Å and in none at 8.76 Å. The real crystal's pattern can be another.", "It isn't an altermagnet, since a translation takes one spin's atoms to the other's, which makes the two spins' bands the same at every k-point. None of the orders that were searched is one.", "The remaining notes are on the crystal's structure and ground state.", "The ground state's Fermi level lies about 0.3 eV below a gap of about 0.3 eV, with 2 holes between them for every 24 atoms. DFT can miss strong correlation in the 5f bands of neptunium, so the real states at the Fermi level may be quite different."]}}